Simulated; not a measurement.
{"formula": "Ag3ThI2Cl6", "space_group": "C2/m", "property": "band gap", "method": {"name": "HSE06, without phonons or spin–orbit coupling", "program": "dft", "known_error": "In our tests HSE06 and r²SCAN disagreed on which magnets are half-metals, as on Co₂MnSi and Co₂FeSi, and we have no test of one spin's gap against measurement."}, "notes": ["HSE06 exaggerates a metal's splitting of the spins, and can make a half-metal of one that really has no such gap, or no moments.", "The calculation keeps the crystal's symmetry, so it could miss a gap that needs orbitals or charges to order, or atoms to pair.", "The remaining notes are on the crystal's structure and ground state.", "Without a U, r²SCAN+rVV10 can turn an insulating oxide or halide with moments into a metal.", "r²SCAN+rVV10 can give a metal moments that are too large, or that the real one lacks, and can choose the wrong order."], "caution": "Some of these results are doubtful; see the notes after them.", "values": {"band_gap_eV": 0.0, "gap_of_one_spin_eV": 3.75, "sizes_of_the_largest_moments_within_atomic_spheres_μB": {"I": 0.15, "Ag": 0.12}}, "structure": {"cell": {"a": 13.965, "b": 7.871, "c": 6.223, "beta": 91.52}, "sites": [["Ag", "2a", 0, 0, 0], ["Ag", "4f", 0.25, 0.25, 0.5], ["Th", "2d", 0, 0.5, 0.5], ["I", "4i", 0.1763, 0, 0.2267], ["Cl", "4i", 0.3449, 0, 0.7482], ["Cl", "8j", 0.0806, 0.2531, 0.7466]], "relaxed_in": "r²SCAN+rVV10", "starting_structure": "a calculated one from the Alexandria database"}, "ground_state": {"method": "r²SCAN+rVV10", "program": "dft", "energy_above_hull_meV_per_atom": 78, "band_gap_eV": 0.0, "band_gap_with_spin_orbit_eV": 0.0, "magnetic_order": "ferromagnetic", "kind_of_order_is_decided_in_this_method": false}, "notes_on_the_results": {"notes": ["It is a half-metal in HSE06: the majority spin has a gap of 3.75 eV, with the Fermi level about 0.1 eV above the gap's lower edge.", "In r²SCAN+rVV10 it isn't a half-metal.", "HSE06's run for the gap ends with other moments than the ground state's: the net moment per formula unit goes from 0.49 to 1.00 μB.", "The remaining notes are on the crystal's structure and ground state.", "The ground state's Fermi level lies about 0.3 eV below a gap of about 2.9 eV, with 1 hole between them for every 12 atoms.", "The moments vanish in a run with spin–orbit coupling, so the magnetic order that is given may exist only without it."]}, "run_times": {"this_property": ["HSE06 single point with band energies (12 atoms, 48 k-points, bands at 8 k-points, spin-polarised): 1.7 min on 16 vCPUs (Intel Xeon).", "PBEsol+U single point (12 atoms, 9 k-points, spin-polarised): 10 s on 4 vCPUs (Intel Xeon).", "HSE06 single point (12 atoms, 48 k-points, spin-polarised): 2.5 min on 16 vCPUs (Intel Xeon).", "Together these used 68 vCPU-minutes."]}}